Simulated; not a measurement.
{"formula": "Nb9PdAs7", "space_group": "P-6", "property": "surface energy and work function", "of": {"face": "(1 1 -2 0)", "terminations": ["Nb, with 3 As at 0.35 Å, Nb at 0.71 Å, 2 Nb at 1.07 Å and Nb2As3 at 1.44 Å beneath it as cut", "2 Nb, with As at 0.31 Å beneath it as cut"]}, "method": {"name": "r²SCAN on a slab", "program": "dft", "known_error": "In our r²SCAN tests, work functions were 0.2 eV too low on average and up to 0.7 (37 faces of 16 crystals), and five elements' mean surface energies within 21% of measurement; compounds' are untested."}, "notes": ["The surface stress is rough: in our test on one face of a metal, it went from 0.8 to 1.9 N/m with the mesh and the thickness.", "The cut breaks 18.4 Nb–As (2.61 to 2.83 Å), 16.4 Nb–Nb (3.09 to 3.43 Å), 4.8 Nb–Pd (2.96 to 3.17 Å) and 2.9 Pd–As (2.53 to 2.76 Å) bonds per nm², for the two new faces together.", "The slab's two sides differ, so its energy and stress are their means, and any pair of numbers is in the order of the terminations.", "The slab is bare and stoichiometric. A learned potential (PET-OMat) chose its cut and starting positions, from which r²SCAN relaxed it, with its middle held. A reconstruction may have been missed, and no other thickness was tried."], "values": {"mean_surface_energy_J_per_m2": 1.79, "work_function_eV": [4.2, 4.15], "mean_tensile_surface_stress_averaged_over_directions_N_per_m": 0.5, "outer_atoms_move_out_from_slab_middle_A": [{"Nb": -0.51}, {"Nb": -0.23}]}, "structure": {"cell": {"a": 16.726, "c": 3.569}, "sites": [["Nb", "3j", 0.018, 0.4681, 0], ["Nb", "3j", 0.2064, 0.6707, 0], ["Nb", "3j", 0.3624, 0.34, 0], ["Nb", "3j", 0.4056, 0.1601, 0], ["Nb", "3j", 0.5782, 0.3786, 0], ["Nb", "3k", 0.0084, 0.3124, 0.5], ["Nb", "3k", 0.046, 0.1335, 0.5], ["Nb", "3k", 0.1312, 0.7787, 0.5], ["Nb", "3k", 0.2612, 0.1716, 0.5], ["Pd", "3k", 0.18, 0.5181, 0.5], ["As", "1a", 0, 0, 0], ["As", "1d", "1/3", "2/3", 0.5], ["As", "1f", "2/3", "1/3", 0.5], ["As", "3j", 0.0433, 0.8232, 0], ["As", "3j", 0.1396, 0.4005, 0], ["As", "3j", 0.2188, 0.0396, 0], ["As", "3k", 0.0706, 0.5986, 0.5], ["As", "3k", 0.4471, 0.2918, 0.5], ["As", "3k", 0.4902, 0.1122, 0.5]], "relaxed_in": "r²SCAN", "starting_structure": "a measured one from the Crystallography Open Database", "slab": {"atoms": 102, "thickness_A": 16.7, "surface_cell": {"a": 3.57, "b": 28.97, "gamma": 90.0}}}, "ground_state": {"method": "r²SCAN", "program": "dft", "energy_above_hull_meV_per_atom": 36, "magnetic_order": "none"}, "notes_on_the_results": {"notes": ["Another cut of this face gives 1.8 J/m², as the mean of its two sides."]}, "run_times": {"this_property": ["The learned potential PET-OMat, first guess at the structure, which DFT may not use (51 atoms): 12 s on 4 vCPUs (AMD EPYC).", "The learned potential PET-OMat, screening and relaxations of candidate slabs, 3 runs (at most 112 atoms): from 2.1 min (1 face) to 5.6 min (4 faces) on 16 vCPUs (AMD EPYC), summing to 9.8 min.", "r²SCAN relaxation in a fixed cell, 6 runs (cell with vacuum): from 2.4 min (51 atoms, 33 k-points, 7 steps) to 7.8 min (102 atoms, 22 k-points, 7 steps) on 16 vCPUs (AMD EPYC), summing to 34 min.", "r²SCAN single point, 9 runs: from 1.7 min (51 atoms, 64 k-points, cell with vacuum) to 9.9 min (102 atoms, 32 k-points, cell with vacuum) on 16 vCPUs, summing to 48 min.", "Together these used 24 vCPU-hours.", "These runs were for 6 cuts of its faces together."]}}